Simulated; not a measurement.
{"formula": "Mn3VSb2(PO4)6", "space_group": "R3", "property": "relaxed structure and formation energy", "method": {"name": "r²SCAN+U (U = 1.7 eV on Mn and 1 eV on V)", "program": "dft", "known_error": "On oxides and halides with a U in our tests, it missed measured formation enthalpies by 0.03 eV per atom and volumes by 1% on average. Its competing phases and elements may have used any of our builds. Put on one zero, their energies agreed within 0.13 meV per atom in nine of ten, but about one magnetic run in fifty ended in another state."}, "notes": ["A learned potential took the relaxation's first steps, and DFT finished it. No distortion of lower symmetry was looked for, except any that an order of spins or orbitals brings, so the crystal may be unstable against one.", "The values with spin–orbit coupling rest on a further run, with no atom moved and the spins started along c. All the others leave it out.", "The hull is built from a list of measured and predicted phases of these elements, in the same method. Most of those were relaxed by a learned potential and then loosely by DFT, which in a few left the potential's cell as it was.", "The energies of the metals with a U, and of O₂, F₂ and Cl₂, each have a shift that is fitted to measured formation enthalpies.", "A label such as Mn1 counts that element's sites, in the structure's order.", "The formation energy is relative to Mn's fitted energy, V's fitted energy, rhombohedral Sb, black P (measured enthalpies usually start from red P or else from white P, which lies higher) and O₂'s fitted energy.", "In our tests on oxides, the gap in r²SCAN with a U missed measured ones by 0.5 eV on average, and was about as often too wide as too narrow.", "r²SCAN+U can choose the wrong magnetic order, or give one to a crystal that really has none."], "caution": "Some of these results are doubtful; see the notes after them.", "structure": {"cell": {"a": 8.428, "c": 22.809}, "sites": [["Mn", "3a", 0, 0, 0], ["Mn", "3a", 0, 0, 0.1719], ["Mn", "3a", 0, 0, 0.4863], ["V", "3a", 0, 0, 0.6947], ["Sb", "3a", 0, 0, 0.3148], ["Sb", "3a", 0, 0, 0.8594], ["P", "9b", 0.0056, 0.7218, 0.5886], ["P", "9b", 0.0234, 0.3589, 0.7551], ["O", "9b", 0.0302, 0.8253, 0.5323], ["O", "9b", -0.0448, 0.1537, 0.7422], ["O", "9b", 0.0286, 0.8249, 0.6445], ["O", "9b", 0.0395, 0.2357, 0.0328], ["O", "9b", 0.0593, 0.8534, 0.2558], ["O", "9b", 0.1548, 0.4127, 0.8067], ["O", "9b", 0.19, 0.4779, 0.102], ["O", "9b", 0.1521, 0.6588, 0.5871]], "relaxed_in": "r²SCAN+U (U = 1.7 eV on Mn and 1 eV on V)", "before_relaxation": {"source": "a calculated one from the Materials Project", "space_group": "R3", "cell": {"a": 8.751, "c": 22.015}, "sites": [["Mn", "3a", 0, 0, 0], ["Mn", "3a", 0, 0, 0.1948], ["Mn", "3a", 0, 0, 0.4924], ["V", "3a", 0, 0, 0.7001], ["Sb", "3a", 0, 0, 0.3449], ["Sb", "3a", 0, 0, 0.8587], ["P", "9b", 0.0007, 0.7135, 0.5957], ["P", "9b", 0.0357, 0.3673, 0.7612], ["O", "9b", 0.0007, 0.8019, 0.5365], ["O", "9b", 0.0099, 0.1761, 0.7577], ["O", "9b", 0.0124, 0.8193, 0.6532], ["O", "9b", 0.0163, 0.2126, 0.0363], ["O", "9b", 0.0242, 0.8309, 0.2692], ["O", "9b", 0.1309, 0.447, 0.8201], ["O", "9b", 0.1637, 0.4894, 0.0932], ["O", "9b", 0.1704, 0.6902, 0.593]]}}, "values": {"formation_energy_eV_per_atom": -2.238, "energy_above_hull_meV_per_atom": 91, "band_gap_eV": 0.94, "gap_is_direct": false, "least_direct_gap_eV": 0.98, "density_g_per_cm3": 3.65, "volume_Å3_per_atom": 12.99, "magnetic_order": "ferrimagnetic", "kind_of_order_is_decided_in_this_method": false, "net_moment_μB_per_formula_unit": 2.0, "formation_energy_with_spin_orbit_eV_per_atom": -2.235, "band_gap_with_spin_orbit_eV": 0.94, "dimensions_of_bonding": 3, "is_polar": true, "nearest_neighbours_Å": {"P–O": 1.5, "Mn–O": 1.85, "V–O": 1.87, "Sb–O": 2.04}, "neighbours": {"Mn1": "6 O (3 at 1.99 and 3 at 2.35 Å) [MnO₆ octahedron, uneven bonds, angles 67 to 107°]", "Mn2": "6 O (3 at 2.04 and 3 at 2.46 Å) [MnO₆ octahedron, uneven bonds, angles 66 to 108°]", "Mn3": "6 O (3 at 1.85 and 3 at 1.93 Å) [MnO₆ octahedron, angles 85 to 94°]", "V": "6 O (3 at 1.87 and 3 at 1.98 Å) [VO₆ octahedron]", "Sb1 and Sb2": "3 O at 2.04 to 2.05 Å [SbO₃ trigonal pyramid]", "P1 and P2": "4 O at 1.50 to 1.58 Å", "O1, O4, O6 and O7": "1 P at 1.51 to 1.54 Å and 1 Mn at 1.85 to 2.04 Å (P–O–Mn 129 to 151°)", "O2 and O3": "1 P at 1.50 to 1.55 Å and 1 V at 1.87 to 1.98 Å (P–O–V 142 to 154°)", "O5 and O8": "1 P at 1.57 to 1.58 Å, 1 Sb at 2.04 to 2.05 Å (P–O–Sb 135 to 136°) and 1 Mn at 2.35 to 2.46 Å"}, "shortest_distances_of_other_pairs_Å": {"Mn–Sb": 3.21, "V–Sb": 3.76, "Mn–Mn": 3.92}, "lowest_mixture_of_other_formulas": [{"formula": "Mn2P2O7", "space_group": "C2/m", "share_of_atoms": 0.458, "formation_energy_eV_per_atom": -2.459}, {"formula": "SbO(PO4)", "space_group": "C2/c", "share_of_atoms": 0.292, "formation_energy_eV_per_atom": -2.045, "structure_is_from": "the Materials Project"}, {"formula": "VPO4", "space_group": "Cmcm", "share_of_atoms": 0.167, "formation_energy_eV_per_atom": -2.574, "structure_is_from": "the Materials Project"}, {"formula": "SbPO4", "space_group": "P2_1/m", "share_of_atoms": 0.083, "formation_energy_eV_per_atom": -2.124, "structure_is_from": "the Materials Project"}], "energy_above_that_mixture_meV_per_atom": 91}, "notes_on_the_results": {"notes": ["The crystal's relaxation moved far from the starting structure.", "Through their 6 O, Mn1 and Mn2 each share a face with 1 Sb, and corners with 6 P. Through its 6 O, Mn3 shares corners with 6 P. Through its 6 O, V shares corners with 6 P. Through its 3 O, each Sb shares a face with 1 Mn, and corners with 3 P. Through its 4 O, P1 shares corners with 3 Mn, 1 V and 2 Sb. Through its 4 O, P2 shares corners with 3 Mn and 1 V.", "No other structure of this formula was found to lie lower.", "The magnetic order is undecided, since the lowest states are too close to rank with confidence.", "The gap depends on the order: in r²SCAN+U and on the same k-points, another state, with a net moment of 14.0 μB per formula unit, has a gap that is 0.16 eV narrower.", "Occupations of the d shells' natural orbitals, out of 1 for each spin, with U = 1.7 eV on Mn and 1 eV on V: Mn1, majority 1.00 × 2, 0.99, 0.96 × 2 and minority 0.09 × 2, 0.04 × 2, 0.03; Mn2, majority 1.00 × 2, 0.99, 0.98 × 2 and minority 0.08 × 2, 0.03 × 3; Mn3, majority 0.99 × 3, 0.49 × 2 and minority 0.27 × 2, 0.12 × 3; V, majority 0.98, 0.31 × 2, 0.22 × 2 and minority 0.27 × 2, 0.16 × 2, 0.13.", "The electrons with a U may settle in several states, and this is the lowest that a search found in this cell.", "The band gap is indirect, from a point near k = (0.34, 0.22, 0.11) to the zone-boundary point k = (0, 0.5, 1). Both edges of the gap belong to the majority spin. The least direct gap within one spin lies at a point near k = (0.58, −0.21, 0.67). Here k is in the reciprocal axes of the conventional cell."]}, "run_times": {"relaxation_and_ground_state": ["The learned potential PET-OMat, first guess at the structure, which DFT may not use (36 atoms): 12 s on 4 vCPUs (AMD EPYC).", "r²SCAN+U single point, 44 runs (spin-polarised): from 15 s to 2.6 min (both of those: 36 atoms, 3×3×3 k-mesh) on 16 vCPUs (AMD EPYC), summing to 46 min.", "r²SCAN+U single point, 2 runs (36 atoms, 16 k-points, spin-polarised, light settings): 26 to 31 s each on 4 vCPUs (AMD EPYC).", "r²SCAN+U search for the lowest filling of the orbitals, 2 runs (36 atoms, 9 k-points, spin-polarised, light settings): 45 s to 23 min each on 4 vCPUs (AMD EPYC).", "r²SCAN+U relaxation, 3 runs (spin-polarised): from 67 s (36 atoms, 50 k-points, 9 steps) to 1.9 min (36 atoms, 50 k-points, 18 steps) on 16 vCPUs (AMD EPYC), summing to 4.4 min.", "r²SCAN+U single point with band energies, 4 runs (36 atoms, spin-polarised): from 23 s (3×3×3 k-mesh, bands at 14 k-points) to 84 s (98 k-points, bands at 71 k-points) on 16 vCPUs (AMD EPYC), summing to 3.4 min.", "r²SCAN+U+SOC single point with band energies (36 atoms, 3×3×3 k-mesh, bands at 14 k-points): 40 s on 16 vCPUs (AMD EPYC).", "Together these used 16 vCPU-hours."]}}